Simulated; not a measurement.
{"formula": "Rh3In2Ga", "space_group": "Cmmm", "property": "optical response and colour of a metal", "method": {"name": "r²SCAN", "program": "dft", "known_error": "In our tests on 21 metals, its reflectance near 633 nm missed the measured one by 4 percentage points in the median, but by 19 to 28 in copper, TiN and AuAl₂, and in an earlier test by 38 in VN."}, "notes": ["The spectrum is that of independent particles, without local fields or spin–orbit coupling. The free electrons' damping isn't calculated, but taken as 0.1 eV. The transitions between bands are smeared by 0.1 eV, and their lifetimes, which would smooth peaks and dips, are left out.", "A reflectance is a flat surface's at normal incidence, and the colour is that of its mirror reflection in daylight. They and ε are means over polarisations. The film is free-standing and has that mean ε, and the sunlight is AM1.5G. The sphere is far smaller than the wavelength, and a value for a range is a mean over photon energy.", "The lowest plasmon is taken as the first energy at which ε₁ rises through zero with an ε₂ under 2, or under 5 if that zero is sharp. The strongest peak of energy loss can lie far higher. Over 8 eV ε₁ often grazes zero, so the plasmon can be many eV wide, and another zero could have counted. Its energy hasn't been tested against measurement."], "values": {"unscreened_plasma_energy_of_free_electrons_eV": 5.01, "least_unscreened_plasma_energy_over_polarisations_eV": 4.49, "polarisation_of_plasmon_and_onset": "along c", "lowest_plasmon_eV": 16.95, "interband_onset_eV": null, "reflectance_percent": {"450 nm": 47, "550 nm": 47, "633 nm": 50, "650 nm": 50}, "permittivity_at_633_nm": {"ε1": 0.65, "ε2": 15}, "interband_ε2": {"0.5 eV": 26, "0.75 eV": 21, "1 eV": 20, "1.25 eV": 18, "1.5 eV": 17, "2 eV": 15, "3 eV": 11, "5 eV": 6.5}, "colour_CIELAB": {"L*": 75, "a*": 0, "b*": 1, "C*": 1}, "sunlight_absorbed_by_an_opaque_piece_percent": 45, "daylight_through_a_10_nm_film_percent": 30, "width_of_hyperbolic_range_eV": 0.0, "absorption_of_a_small_sphere_in_water_um2_per_um3": {"400 to 700 nm": 18, "700 to 1350 nm": 6.7}, "mean_interband_ε2_from_800_to_2500_nm": 20}, "structure": {"cell": {"a": 4.325, "b": 12.994, "c": 6.623}, "sites": [["Rh", "4k", 0, 0, 0.2611], ["Rh", "8n", 0, 0.3286, 0.271], ["In", "2b", 0.5, 0, 0], ["In", "2c", 0.5, 0, 0.5], ["In", "4i", 0, 0.1668, 0], ["Ga", "4j", 0, 0.1663, 0.5]], "relaxed_in": "r²SCAN", "starting_structure": "a calculated one from the Alexandria database"}, "ground_state": {"method": "r²SCAN", "program": "dft", "energy_above_hull_meV_per_atom": 27, "magnetic_order": "none"}, "notes_on_the_results": {"notes": ["The free electrons' plasma energy is 5.01 eV (4.5 along a, 4.6 along b and 5.8 along c). The plasmon is given for light polarised along c, where the crystal conducts best. That polarisation's ε₁ first rises through zero at 3.50 eV, but with an ε₂ of 8.0 that is too damped to count as a plasmon. The lowest zero that is sharp, or has little loss, is the plasmon at 16.95 eV.", "Up to 8 eV, the mean ε₂ of the transitions between bands has a local peak of 12 at 6.8 eV. For light polarised along c, the ε₂ of the transitions between bands is already over 1 at 0.3 eV, the lowest energy that is looked at, so no onset is given. A clear window, in which it stays under 1 just above the plasmon, is looked for only where the plasmon lies under 5 eV.", "At 633 nm, by axis, ε is 3.1 + 16i along a, 2.9 + 17i along b and −4.0 + 13i along c. Depending on the polarisation, it reflects 48% along a, 48% along b and 54% along c, a contrast of 6 points.", "Between 0.5 and 5 eV, a small sphere of it in water absorbs with its most prominent peak at 3.92 eV, where its cross-section for each volume is 46 μm² per μm³ and ε is 0.63 + 6.2i for the polarisation that absorbs most. The sphere's plasmon needs ε₁ near −3.5 and a small ε₂.", "From 0.98 eV to 2.97 eV, ε₁ is negative for one polarisation and positive for another. But to count as hyperbolic it has to be larger in size than ε₂ in both, and no such range is 0.05 eV wide. Within that stretch it comes nearest at 1.84 eV, where ε is 3.3 + 17i along a, 3.1 + 17i along b and −5.5 + 14i along c."]}, "run_times": {"this_property": ["r²SCAN single point with independent-particle optics (12 atoms, 320 k-points, 80-point k-mesh for the optics, 180 bands, k·p interpolation between the k-points): 3.0 min on 4 vCPUs (AMD EPYC)."]}}